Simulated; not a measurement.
{"formula": "Sr2Cu2Ga", "space_group": "Immm", "property": "relaxed structure and formation energy", "method": {"name": "r²SCAN", "program": "dft", "known_error": "On alloys and other crystals with few anions or none in our tests, it missed measured formation enthalpies by 0.05 eV per atom and volumes by 1.5% on average. Its competing phases and elements may have used any of our builds. Put on one zero, their energies agreed within 0.13 meV per atom in nine of ten, but about one magnetic run in fifty ended in another state."}, "notes": ["A learned potential took the relaxation's first steps, and DFT finished it. No distortion of lower symmetry was looked for, except any that an order of spins or orbitals brings, so the crystal may be unstable against one.", "The hull is built from a list of measured and predicted phases of these elements, in the same method. Most of those were relaxed by a learned potential and then loosely by DFT, which in a few left the potential's cell as it was.", "In our tests the cohesive energies of 22 transition metals missed by 0.4 eV per atom on average, and a compound carries its elements' errors in proportion.", "The states at the Fermi level are averaged over about 0.1 eV.", "The formation energy is relative to fcc Sr (ferromagnetic in r²SCAN, unlike the real metal; the moments lower that metal by about 8 meV per Sr atom), fcc Cu and α-Ga.", "Our list of phases has no other structure of this formula, so none was compared."], "values": {"formation_energy_eV_per_atom": -0.199, "energy_above_hull_meV_per_atom": 45, "cohesive_energy_eV_per_atom": 3.04, "band_gap_eV": 0.0, "states_at_fermi_level_per_eV_per_atom": 0.59, "unenhanced_sommerfeld_coefficient_mJ_per_K2_per_mol_of_atoms": 1.38, "density_g_per_cm3": 5.11, "volume_Å3_per_atom": 24.17, "magnetic_order": "none", "dimensions_of_bonding": 3, "is_polar": false, "nearest_neighbours_Å": {"Cu–Ga": 2.51, "Sr–Cu": 3.24}, "neighbours": {"Sr": "6 Cu (2 at 3.24 and 4 at 3.26 Å), 4 Ga (2 at 3.41 and 2 at 3.69 Å) and 5 Sr (1 at 3.57 and 4 at 3.83 Å)", "Cu": "2 Ga at 2.51 Å, 1 Cu at 2.52 Å and 6 Sr (2 at 3.24 and 4 at 3.26 Å)", "Ga": "4 Cu at 2.51 Å and 8 Sr (4 at 3.41 and 4 at 3.69 Å) [icosahedron]"}, "lowest_mixture_of_other_formulas": [{"formula": "SrCu2Ga", "space_group": "R-3m", "share_of_atoms": 0.427, "formation_energy_eV_per_atom": -0.279, "structure_is_from": "the Materials Project"}, {"formula": "SrCu", "space_group": "P6_3/mmc", "share_of_atoms": 0.373, "formation_energy_eV_per_atom": -0.076, "structure_is_from": "the Materials Project"}, {"formula": "Sr8Ga7", "space_group": "P2_13", "share_of_atoms": 0.2, "formation_energy_eV_per_atom": -0.481, "structure_is_from": "the Materials Project"}], "energy_above_that_mixture_meV_per_atom": 45}, "structure": {"cell": {"a": 4.351, "b": 5.822, "c": 9.54}, "sites": [["Sr", "4i", 0, 0, 0.313], ["Cu", "4g", 0, 0.2163, 0], ["Ga", "2b", 0, 0.5, 0.5]], "relaxed_in": "r²SCAN", "before_relaxation": {"source": "a calculated one from the Alexandria database", "space_group": "Immm", "cell": {"a": 4.345, "b": 5.895, "c": 9.638}, "sites": [["Sr", "4i", 0, 0, 0.3111], ["Cu", "4g", 0, 0.225, 0], ["Ga", "2b", 0, 0.5, 0.5]]}}, "notes_on_the_results": {"notes": ["The relaxed crystal is itself among the listed phases, one built by analogy with a form of Ca₂Cu₂Ga.", "No lower state came from starting with parallel or opposed spins."]}, "run_times": {"relaxation_and_ground_state": ["The learned potential PET-MAD, first guess at the structure, which DFT may not use (5 atoms): 14 s on 4 vCPUs (Intel Xeon).", "r²SCAN single point, 9 runs: from 8 s (5 atoms, 256 k-points, light settings) to 30 s (10 atoms, 128 k-points, spin-polarised, light settings) on 4 vCPUs (AMD EPYC), summing to 2.4 min.", "r²SCAN single point, 2 runs (10 atoms, 128 k-points, spin-polarised, light settings): 11 s each on 16 vCPUs (AMD EPYC).", "r²SCAN relaxation (5 atoms, 320 k-points, 6 steps): 21 s on 4 vCPUs (AMD EPYC).", "r²SCAN single point with band energies (5 atoms, 432 k-points, bands at 322 k-points): 11 s on 16 vCPUs (AMD EPYC).", "Together these used 21 vCPU-minutes."]}}